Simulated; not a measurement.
{"formula": "Ca2Cu4GeSi", "space_group": "P-3m1", "property": "Bader charges", "method": {"name": "r²SCAN, with Bader's analysis of the density", "program": "our DFT code", "known_error": "In our tests on over 100 crystals, our DFT code's and VASP's mean charges of an element differed by 0.01 e in the median, and by about 0.3 e at most, in perchlorates, where our DFT code's match a calculation with all the electrons."}, "notes": ["Sites are numbered by element in the order of the structure's list, and are given only where an element's atoms differ by 0.05 e or more.", "A Bader charge is not an oxidation state: in a salt it's usually smaller, and in an alloy it also counts how the atoms share the space.", "Our own script averages the atoms' charges, and gives any maximum of the density on a bond between two like atoms of a non-metal or metalloid to those atoms.", "Electrons between the atoms, as in an electride, count as an atom's unless the density has a maximum there."], "structure": {"cell": {"a": 4.11, "c": 9.887}, "sites": [["Ca", "2d", "1/3", "2/3", 0.2507], ["Cu", "2d", "1/3", "2/3", 0.5435], ["Cu", "2d", "1/3", "2/3", 0.9521], ["Ge", "1a", 0, 0, 0], ["Si", "1b", 0, 0, 0.5]], "relaxed_in": "r²SCAN", "starting_structure": "a calculated one from the Open Quantum Materials Database"}, "values": {"mean_charges_e": {"Ca": 1.41, "Cu": -0.44, "Ge": -0.6, "Si": -0.47}, "charges_of_unlike_sites_e": {"Cu1": -0.47, "Cu2": -0.41}, "mean_basin_volumes_Å3": {"Ca": 14.6, "Cu": 17.6, "Ge": 22.9, "Si": 22.2}}, "ground_state": {"method": "r²SCAN", "program": "our DFT code", "energy_above_hull_meV_per_atom": 54, "magnetic_order": "none"}, "run_times": {"this_property": ["Our DFT code, r²SCAN single point with Bader charges (8 atoms, 576 k-points): 26 s on 4 vCPUs (AMD EPYC)."]}}